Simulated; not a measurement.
{"step": "SiH2CH2CHCH2* → CH2CHCH2* + SiH2*", "face": "PtSi(011)", "about": "Part of a network of reactions for the thermal atomic layer deposition of PtSi on itself. The slab was cut from the crystal at rev-vdW-DF2's lattice (a = 5.657, b = 3.626, c = 5.967 Å), and is 8.2 Å thick, with its lowest 50% of atoms held and Si outermost. In rev-vdW-DF2 it had the lowest surface energy of 37 endings of 9 low-index faces that aren't polar, each in its smallest cell, at chemical potentials midway between those of the film's equilibria with its two neighbouring solids. In rev-vdW-DF2's tests of this slab with Cl, CO and an adatom, a finer k-mesh than the energies' moved an energy of adsorption by up to 0.02 eV (1.4%), and more held layers by 0.11 eV (9.7%), where the percentages are of those energies' mean size.", "method": "Plane-wave PAW DFT in our DFT code. rev-vdW-DF2 made the structures and vibrations, from starts that learned potentials proposed, and r²SCAN+rVV10, optB88-vdW and RPBE are single points on those structures. optB88-vdW is close kin to rev-vdW-DF2, so their agreement shows little, and RPBE has no dispersion, so it binds large fragments too weakly. A star marks what is adsorbed. Each fragment is alone in its cell on a clean face, where a film that grows is crowded and rough. Energies are electronic, with no zero-point energy unless they say so. The slab is Pt48Si48, with its lowest 48 atoms held, in a cell of 1.58 nm² by 25 Å, with a dipole correction. Its k-mesh is 2×2 shifted for structures and 2×2 shifted for energies, which are extrapolated from a Gaussian smearing of 0.2 eV. Each energy had a search for lower electronic states. rev-vdW-DF2's also tested for a magnet, and the other methods have spin only where it found one. Wavenumbers are with the slab held still, so by the reduced mass the stretch of a bond to one of its atoms is too low, by up to about half where that atom is much the lighter. Reactants and products are each at their lowest found, and apart, from runs that aren't among those timed here. Atoms count as bonded within 1.22 times the sum of their covalent radii plus 0.1 Å, and hollows of different stacking aren't told apart.", "search": "The learned potential PET-MAD began 18 scans and 40 guesses with the bonds half made, and refined the lowest, which it also tried at 24 other places. Another learned potential climbed from 32 copies of the lowest tops. DFT tried 4 of the lowest paths, and a lower one may exist. Moves between sites and conformers are taken to be faster than the step. One calculator jumped between all these structures, which is the likely cause of any warning on its trajectory's energy.", "known_errors": ["Against 15 barriers of small molecules on Ru, Rh, Ir and NiAl, derived from measurements (three are those of functionals that match molecular beams, one of them RPBE), the mean absolute error was 0.41 eV (46% of the mean size) in rev-vdW-DF2, 0.50 (55%) in r²SCAN+rVV10, 0.35 (39%) in optB88-vdW and 0.16 (18%) in RPBE. On average rev-vdW-DF2 put the 7 from the gas 0.56 eV (77%) too low, the 5 splittings on the surface 0.29 eV (31%) too low and the 3 recombinations 0.28 eV (22%) too high. In rev-vdW-DF2, 29 differences between them of over 0.2 eV (0.87 on average) were 58% off, and 86% had the right sign. So rev-vdW-DF2 missed our pass mark (0.2 eV and 25%, with differences under 50% off and 85% right in sign). RPBE met it. Trends between faces are barely tested. No measured case had a halogen, a precursor or a large ligand, or was on Mo or a silicide.", "A random 162 steps were searched again on PET-MAD alone, about three times as hard and from another seed. In rev-vdW-DF2 its top was over 0.1 eV lower (about 14% of a typical barrier) in 24, and that much higher in 11. Only 10 of the lower ones were converged saddles that lead to the products, and those were at most 0.5 eV lower.", "As a test of the program alone, VASP made r²SCAN+rVV10 single points on the same structures for 1099 steps of smaller fragments without spin. Its barriers differed from our DFT code's by a mean 0.004 eV (0.6% of their mean size), and by at most 0.03."], "outcome": "The top is a saddle that was converged on DFT's forces, with a negative curvature along its mode. DFT relaxations from its two sides gave the structures before and after it. Those could stop at 0.05 eV/Å, so either may be a shelf and no true minimum.", "top_above_the_reactants_eV": {"rev-vdW-DF2": 0.79, "r²SCAN+rVV10": 0.91, "optB88-vdW": 0.77, "RPBE": 0.77, "range": "0.14 eV, 17% of their mean size (0.14 eV without RPBE)"}, "reaction_energy_eV": {"rev-vdW-DF2": 0.16, "r²SCAN+rVV10": 0.05, "optB88-vdW": 0.23, "RPBE": 0.19, "range": "0.18 eV, 114% of their mean size (0.18 eV without RPBE)", "signs": "agree"}, "rates": {"about": "By transition-state theory, at kT/h over the highest in free energy of the top and the two sides, with no tunnelling, diffusion or count of equivalent paths. Where two fragments meet, a constant is per site, and is to be multiplied by both coverages. The adsorbate's atoms vibrate harmonically on a rigid slab, with imaginary modes and those under 50 cm⁻¹ raised to that, which understates the entropy of what is loosely bound.", "°C": [200, 300, 400], "forward": {"rev-vdW-DF2_zero_point_change_to_the_top_eV": -0.03, "rev-vdW-DF2_prefactor_over_the_top_at_300_°C_per_s": "6.2e+13", "log10_rate_constant_per_s": {"rev-vdW-DF2": [5.7, 7.2, 8.2], "r²SCAN+rVV10": [4.3, 6.1, 7.3], "optB88-vdW": [5.9, 7.4, 8.4], "RPBE": [5.9, 7.4, 8.4], "range": [1.6, 1.3, 1.1], "range_without_RPBE": [1.6, 1.3, 1.1]}}, "backward": {"rev-vdW-DF2_zero_point_change_to_the_top_eV": 0.01, "rev-vdW-DF2_prefactor_over_the_top_at_300_°C_per_s": "3.0e+13", "log10_rate_constant_per_s": {"rev-vdW-DF2": [6.7, 8.0, 8.8], "r²SCAN+rVV10": [4.1, 5.8, 7.0], "optB88-vdW": [7.7, 8.7, 9.5], "RPBE": [7.2, 8.3, 9.1], "range": [3.6, 2.9, 2.5], "range_without_RPBE": [3.6, 2.9, 2.5]}}}, "in_rev-vdW-DF2": {"apart": {"SiH2CH2CHCH2*": "C to 1 Si (×2); Si to 1 Pt", "CH2CHCH2*": "C to 1 Si (×2); C to 1 Pt", "SiH2*": "Si to 1 Pt and 1 Si"}, "along_the_path": {"before": {"eV_against_the_top_on_the_structures_mesh": -0.02, "parting_C6–Si9_Å": 2.08, "bonded": "C to 1 Si; Si to 1 Pt"}, "top": {"eV_against_the_top_on_the_structures_mesh": 0.0, "parting_C6–Si9_Å": 2.32, "bonded": "C to 1 Si; Si to 2 Pt"}, "after": {"eV_against_the_top_on_the_structures_mesh": -0.16, "parting_C6–Si9_Å": 3.42, "bonded": "C to 1 Si; Si to 2 Pt"}}, "at_the_top": {"bonds_to_the_slab_Å": {"C1–Si(s)": [1.97], "Si9–Pt(s)": [2.36, 2.91]}, "own_bonds_Å": {"C1–C4": 1.45, "C4–C6": 1.37, "C6–Si9": 2.32, "Si9–H10": 1.5, "Si9–H11": 1.5}, "bader_charge_e": 0.08, "bader_charges_e": {"C1": -0.56, "C4": 0.0, "C6": -0.23, "Si9": 1.88}, "work_function_eV": {"clean": 5.07, "with_it": 4.42}, "d_band_centre_of_the_bonded_atoms_when_clean_eV": -3.4, "largest_move_of_a_slab_atom_Å": 0.21, "wavenumbers_cm-1": "104i 71 102 118 137 158 256 313 393 459 477 642 664 748 766 854 889 943 992 1020 1039 1192 1265 1372 1423 1536 2035 2113 2958 3014 3022 3040 3110", "structure_Å": "C1 0.00 0.00 1.85; H2 0.09 -1.08 2.02; H3 0.97 0.50 2.01; C4 -1.09 0.59 2.61; H5 -1.99 -0.02 2.75; C6 -1.13 1.90 3.02; H7 -1.91 2.22 3.72; H8 -0.21 2.50 3.02; Si9 -2.19 2.97 1.26; H10 -3.53 2.41 1.67; H11 -1.95 4.26 1.98; Si(s) -0.33 0.17 -0.08; Pt(s) -3.22 4.31 -1.11; Pt(s) -1.15 2.35 -0.76"}}, "run_times": ["a search for a fragment's poses with the learned potential PET-MAD (107 atoms): 606 s on 16 vCPUs (AMD EPYC).", "a search for a step's saddles with the learned potential PET-MAD (107 atoms): 1,119 s on 16 vCPUs (AMD EPYC).", "rev-vdW-DF2 search for a saddle and its ends in our DFT code, with the learned potential PET-MAD choosing the steps, 2 runs (107 atoms): 497 to 1,101 s each on 16 vCPUs (AMD EPYC, Intel Xeon).", "rev-vdW-DF2 relaxation of a slab in our DFT code (96 atoms): 43 s on 16 vCPUs (AMD EPYC).", "rev-vdW-DF2 single point on a slab in our DFT code, with a search for lower electronic states, 3 runs (96 to 107 atoms): 25 to 361 s each on 16 vCPUs (AMD EPYC).", "r²SCAN+rVV10 single point on a slab in our DFT code, with a search for lower electronic states, 2 runs (96 to 107 atoms): 137 to 172 s each on 16 vCPUs (AMD EPYC).", "optB88-vdW single point on a slab in our DFT code, with a search for lower electronic states, 2 runs (96 to 107 atoms): 42 to 72 s each on 16 vCPUs (AMD EPYC, Intel Xeon).", "RPBE single point on a slab in our DFT code, with a search for lower electronic states, 2 runs (96 to 107 atoms): 25 to 239 s each on 16 vCPUs (AMD EPYC, Intel Xeon).", "searches for saddles and their ends with a learned potential, and not DFT (107 atoms): 37 s on one shared H100.", "rev-vdW-DF2 force constants of an adsorbate by finite differences in our DFT code, 2 runs (107 atoms): 747 to 779 s each on 16 vCPUs (AMD EPYC)."]}